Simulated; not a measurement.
{"formula": "C16H11NO3", "space_group": "P-1", "property": "orbital make-up of the electronic states", "method": {"name": "r²SCAN+rVV10, with Löwdin's projections of the states", "program": "our DFT code", "known_error": "In our tests on 61 crystals, our DFT code and VASP agreed within 0.05 eV on a centre and 1 point on a share nine times in ten, but another choice of orbitals often changes a share by 10 to 60% of itself, and typically moves a centre by 0.1 eV, or by 0.3 for an early metal's d and 0.7 for a metal's p."}, "notes": ["Our DFT code projects the states on free atoms' orbitals, made orthogonal by Löwdin's method, and our own script averages over energy, so counts and shares are approximate.", "A shell's centre is the mean energy of the middle 80% of its filled states, over all its element's atoms, and its marks are the means around their 10% and 90% points. Its count includes its share of the bonds, so a formally empty shell has one too.", "Energies are from the valence-band top, and states are counted down to −12 eV. A shell may have gaps between its marks, so its centre is a mean and needn't be a level. Weight in a distant band can pull a mark far out, and the centre too.", "The shares of the highest filled and the lowest empty state are means over any states that are degenerate with them. Those within 0.3 eV can differ, since a flatter band nearby can outweigh that state.", "The rest of the states lies in shells that aren't named, such as most elements' outer s, or in no orbital, as between the atoms."], "caution": "Some of these results are doubtful; see the notes after them.", "values": {"filled_shells": {"C 2p": {"electrons_per_atom": 2.7, "centre_eV": -5.48, "lower_mark_eV": -10.1, "upper_mark_eV": -1.5}, "H 1s": {"electrons_per_atom": 0.6, "centre_eV": -6.63, "lower_mark_eV": -10.6, "upper_mark_eV": -3.7}, "O 2p": {"electrons_per_atom": 4.6, "centre_eV": -4.37, "lower_mark_eV": -8.5, "upper_mark_eV": -1.3}, "N 2p": {"electrons_per_atom": 3.6, "centre_eV": -6.7, "lower_mark_eV": -11.0, "upper_mark_eV": -1.5}}, "shares_within_0.3_eV_of_the_valence_band_top_percent": {"C 2p": 66, "O 2p": 22, "N 2p": 11, "the rest": 1}, "shares_within_0.3_eV_of_the_conduction_band_bottom_percent": {"C 2p": 64, "O 2p": 23, "N 2p": 11, "the rest": 2}, "shares_of_the_highest_filled_state_percent": {"C 2p": 69, "O 2p": 23, "N 2p": 7, "the rest": 1}, "shares_of_the_lowest_empty_state_percent": {"C 2p": 65, "O 2p": 20, "N 2p": 12, "the rest": 2}}, "structure": {"cell": {"a": 3.646, "b": 12.265, "c": 14.151, "alpha": 112.41, "beta": 92.71, "gamma": 94.89}, "sites": [["C", "2i", 0.0054, 0.278, 0.2612], ["C", "2i", 0.0133, 0.1317, 0.336], ["C", "2i", 0.0812, 0.8382, 0.7456], ["C", "2i", 0.168, 0.3894, 0.7673], ["C", "2i", 0.1824, 0.3438, 0.6591], ["C", "2i", 0.1977, 0.3623, 0.3508], ["C", "2i", 0.1971, 0.2165, 0.4266], ["C", "2i", 0.2885, 0.3615, 0.9309], ["C", "2i", 0.2976, 0.3191, 0.8251], ["C", "2i", 0.291, 0.332, 0.433], ["C", "2i", 0.3057, 0.2353, 0.6066], ["C", "2i", 0.4023, 0.2953, 0.9853], ["C", "2i", 0.4263, 0.2087, 0.7738], ["C", "2i", 0.4507, 0.1644, 0.6632], ["C", "2i", 0.4628, 0.8583, 0.1713], ["C", "2i", 0.4758, 0.8151, 0.0659], ["H", "2i", 0.0564, 0.9579, 0.6685], ["H", "2i", 0.0512, 0.6114, 0.8058], ["H", "2i", 0.0731, 0.3944, 0.6183], ["H", "2i", 0.1913, 0.4468, 0.9702], ["H", "2i", 0.2282, 0.9031, 0.8154], ["H", "2i", 0.2809, 0.4507, 0.3537], ["H", "2i", 0.3661, 0.0934, 0.4815], ["H", "2i", 0.3632, 0.943, 0.2127], ["H", "2i", 0.3948, 0.3293, 0.0677], ["H", "2i", 0.3846, 0.8653, 0.0223], ["H", "2i", 0.4512, 0.3968, 0.5004], ["O", "2i", 0.0348, 0.4839, 0.8151], ["O", "2i", 0.0996, 0.6975, 0.8196], ["O", "2i", 0.4159, 0.9279, 0.3845], ["N", "2i", 0.2992, 0.1783, 0.5047]], "relaxed_in": "r²SCAN+rVV10", "starting_structure": "a measured one from the Crystallography Open Database"}, "ground_state": {"method": "r²SCAN+rVV10", "program": "our DFT code", "energy_above_hull_meV_per_atom": 216, "magnetic_order": "none"}, "notes_on_the_results": {"notes": ["What a shell has below the lowest energy that is counted, as in the 2s bands of N, O and F, is left out, so its count can be short. That limit may run through a band here, so the marks and centres of C 2p, H 1s and N 2p may depend on it.", "The remaining notes are on the crystal's structure and ground state.", "Its volume ends 8% smaller than in the measured structure from which it began. The calculation leaves out thermal and zero-point expansion.", "In our tests on crystals of molecules, so narrow a gap in r²SCAN+rVV10 was typically 25 to 40% narrower than HSE06's, which may itself be too narrow."]}, "run_times": {"this_property": ["Our DFT code, r²SCAN+rVV10 single point with density of states (62 atoms, 72 k-points, 375-point k-mesh for the density of states): 2.6 min on 16 vCPUs (AMD EPYC)."]}}